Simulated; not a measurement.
{"formula": "Ti2Fe3Sb2", "space_group": "R3m", "property": "phonon spectrum", "method": {"name": "harmonic phonons by finite displacements in r²SCAN", "program": "The DFT code for the forces and phonopy 4.13 for the interpolation, with our own scripts for the force constants and sums", "known_error": "In our tests on crystals that r²SCAN makes magnetic metals, the highest optical frequency at Γ, without any longitudinal shift, was typically 4% from the measured one and at worst 19% (12 crystals), but it gave a stable ferromagnet (hcp Co) a large imaginary mode in two programs."}, "notes": ["The force constants are from frozen waves at 6 distinct wavevectors, on a superlattice that is at least 8 Å across.", "Its magnetic state has less symmetry than its space group, as has any distortion that comes with it, which can split modes, and where it makes two kinds of one named point, the softer is listed.", "The electrons are smeared by 0.15 eV, which weakens any anomaly that comes from the Fermi surface.", "On a superlattice under 10 Å across the displacements may be off by 5% or more, since it has few of the long waves on which they rest.", "The sums over the modes are given whether or not the crystal survives to each temperature, and leave out anharmonicity, thermal expansion, the electrons' part and the spins' part.", "The k-points can move a metal's low modes far: in our tests a denser mesh raised one by half in one metal, and made a large imaginary one real in another.", "An instability that the Fermi surface causes between the calculated wavevectors could be missed, as could a weak one to a uniform strain.", "The Debye temperature is that of a Debye spectrum with the same mean frequency, and can lie far from the usual one, which rests on the sound waves.", "The dispersion's lines are in the reciprocal axes of the conventional cell, and run from Γ up to the wave that doubles the primitive cell. A point with * is interpolated, which is least sure for the lowest branches, and can make a real mode imaginary. On a superlattice under 10 Å across, a low mode with * can be off by half or more, as one was in our test of HfVGe. The moments make some equivalent directions unlike. Each line is only one of those, and its indices don't say which.", "Wavevectors q are in the reciprocal axes of the conventional cell.", "The values leave out spin–orbit coupling.", "The remaining notes are on the crystal's structure and ground state.", "r²SCAN puts the magnetic metals Cr, Fe and Co too low in energy beside many of their compounds, so one that has been made can seem unstable, most of all where that element is among its competing phases.", "r²SCAN can give a metal moments that are too large, or that the real one lacks, and can choose the wrong order."], "caution": "Some of these results are doubtful; see the notes after them.", "structure": {"cell": {"a": 4.235, "c": 20.608}, "sites": [["Ti", "3a", 0, 0, 0], ["Ti", "3a", 0, 0, 0.4946], ["Fe", "3a", 0, 0, 0.1247], ["Fe", "3a", 0, 0, 0.6206], ["Fe", "3a", 0, 0, 0.8735], ["Sb", "3a", 0, 0, 0.2512], ["Sb", "3a", 0, 0, 0.7451]], "relaxed_in": "r²SCAN", "starting_structure": "a calculated one from the Open Quantum Materials Database"}, "values": {"has_imaginary_modes": false, "highest_frequency_cm-1": 290, "optical_frequencies_at_gamma_cm-1": [119, 124, 165, 182, 185, 214, 221, 224, 226, 236, 243, 244, 249, 251, 252, 252, 257, 267], "frequencies_at_zone_boundary_cm-1": {"q = (0, 0, 3/2)": [71, 71, 79, 83, 109, 131, 189, 194, 198, 219, 223, 230, 242, 242, 249, 252, 253, 253, 257, 271, 283], "q = (0, 1/2, 1)": [110, 116, 123, 126, 131, 175, 179, 182, 208, 211, 217, 220, 221, 234, 244, 251, 258, 271, 272, 274, 279], "q = (1/2, 0, 1/2)": [112, 116, 123, 125, 138, 154, 183, 198, 208, 208, 214, 219, 231, 236, 243, 246, 253, 262, 273, 274, 287]}, "dispersion_cm-1": {"(ζ, 0, 0)": {"ζ = 0": [0, 0, 0, 119, 124, 165, 182, 185, 214, 221, 224, 226, 236, 243, 244, 249, 251, 252, 252, 257, 267], "ζ = 3/8*": [98, 99, 120, 128, 135, 151, 186, 192, 211, 214, 217, 220, 226, 234, 242, 249, 253, 264, 271, 274, 281], "ζ = 3/4*": [75, 76, 107, 112, 139, 156, 188, 195, 203, 211, 216, 222, 230, 235, 247, 253, 255, 263, 265, 271, 285], "ζ = 9/8*": [58, 66, 93, 98, 109, 150, 193, 195, 196, 217, 221, 228, 233, 239, 247, 252, 254, 258, 260, 266, 282], "ζ = 3/2": [110, 116, 123, 126, 131, 175, 179, 182, 208, 211, 217, 220, 221, 234, 244, 251, 258, 271, 272, 274, 279]}, "(ζ, ζ, 0)": {"ζ = 0": [0, 0, 0, 119, 124, 165, 182, 185, 214, 221, 224, 226, 236, 243, 244, 249, 251, 252, 252, 257, 267], "ζ = 1/6*": [74, 85, 118, 124, 134, 142, 192, 198, 206, 214, 221, 224, 229, 234, 242, 246, 253, 260, 265, 271, 277], "ζ = 1/4*": [100, 114, 125, 129, 140, 156, 195, 200, 204, 210, 217, 221, 225, 232, 243, 250, 257, 261, 267, 272, 281], "ζ = 1/3*": [110, 123, 130, 132, 147, 150, 188, 203, 206, 212, 218, 224, 230, 237, 242, 248, 257, 260, 264, 272, 282], "ζ = 1/2": [111, 117, 125, 128, 131, 176, 178, 184, 206, 211, 217, 222, 226, 233, 249, 251, 256, 264, 271, 273, 278]}, "(0, 0, ζ)": {"ζ = 0": [0, 0, 0, 119, 124, 165, 182, 185, 214, 221, 224, 226, 236, 243, 244, 249, 251, 252, 252, 257, 267], "ζ = 3/8*": [19, 20, 32, 115, 120, 162, 184, 187, 210, 221, 224, 228, 236, 243, 243, 251, 251, 252, 253, 257, 271], "ζ = 3/4*": [38, 40, 63, 105, 109, 155, 189, 192, 201, 220, 224, 230, 240, 242, 243, 251, 252, 253, 257, 260, 278], "ζ = 9/8*": [57, 58, 91, 91, 95, 143, 192, 193, 196, 219, 224, 230, 242, 242, 247, 251, 252, 253, 257, 268, 282], "ζ = 3/2": [71, 71, 79, 83, 109, 131, 189, 194, 198, 219, 223, 230, 242, 242, 249, 252, 253, 253, 257, 271, 283]}}, "density_of_states": {"bin_width_cm-1": 20, "percent_of_modes": [0, 0, 1, 1, 3, 8, 9, 5, 1, 9, 14, 15, 16, 15, 2]}, "mean_frequency_cm-1": 202, "mean_frequency_by_element_cm-1": {"Ti": 222, "Fe": 219, "Sb": 158}, "debye_temperature_of_the_mean_frequency_K": 388, "widest_gap_cm-1": 0, "zero_point_energy_meV_per_atom": 37.6, "vibrational_free_energy_meV_per_atom": {"50 K": 37, "100 K": 35, "200 K": 21, "298 K": -3, "600 K": -119, "1000 K": -333}, "vibrational_entropy_J_per_K_mol_atoms": {"50 K": 1.5, "100 K": 7.2, "200 K": 19.2, "298 K": 28.0, "600 K": 44.6, "1000 K": 57.2}, "isochoric_heat_capacity_J_per_K_mol_atoms": {"50 K": 4.0, "100 K": 13.0, "200 K": 20.8, "298 K": 22.9, "600 K": 24.4, "1000 K": 24.8}, "isochoric_specific_heat_at_298_K_J_per_g_K": 0.317, "mean_on_site_force_constant_N_per_m": {"Ti": 145, "Fe": 166, "Sb": 205}, "rms_displacement_along_one_axis_at_298_K_Å": {"Ti": 0.069, "Fe": 0.066, "Sb": 0.063}, "rms_displacement_along_one_axis_at_0_K_Å": {"Ti": 0.042, "Fe": 0.039, "Sb": 0.032}, "rms_displacement_by_axis_at_298_K_Å": {"Ti": {"c": 0.069, "perpendicular to c": 0.068}, "Fe": {"c": 0.067, "perpendicular to c": 0.065}, "Sb": {"c": 0.064, "perpendicular to c": 0.063}}}, "ground_state": {"method": "r²SCAN", "program": "dft", "energy_above_hull_meV_per_atom": 101, "magnetic_order": "antiferromagnetic"}, "notes_on_the_results": {"notes": ["The zone's boundary is listed only where a wave doubles the cell. The softest mode there has 46% of its kinetic energy on Sb, 42% on Fe and 12% on Ti, and moves the atoms mostly perpendicular to c.", "The spectrum has no gap wider than 6 cm⁻¹.", "It's calculated as a metal, without LO–TO splitting, so if the real crystal has a gap, the top of each band of modes may be too low.", "The forces are those of its calculated antiferromagnetic order at 0 K.", "The remaining notes are on the crystal's structure and ground state.", "In its magnetic order, a distortion strains the crystal by up to 0.5% and shifts atoms by up to 0.02 Å, which is averaged out in the structure that is given.", "The ground state's bands, in r²SCAN, touch or overlap only slightly, and that functional can close a real gap."]}, "run_times": {"this_property": ["r²SCAN single point, 113 runs (spin-polarised): from 47 s (14 atoms, 432 k-points) to 13 min (28 atoms, 216 k-points) on 16 vCPUs, summing to 9.1 h.", "phonopy, phonon spectrum and thermal properties from given force constants (7 atoms): 2 s on 4 vCPUs (AMD EPYC).", "phonopy, phonon density of states from given force constants (7 atoms): 2 s on 4 vCPUs (AMD EPYC).", "phonopy, phonon dispersion from given force constants (7 atoms): 2 s on 4 vCPUs (AMD EPYC).", "Together these used 146 vCPU-hours."]}}